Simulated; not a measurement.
{"material": "amorphous SiO₂/largely crystalline HfO₂ with an oxide layer of 50% Al and 50% Zr", "family": "dipole layers between amorphous silica and largely crystalline hafnia", "design": {"dopant": "Al", "codopant": "Zr", "share": 50}, "added_cations_1e14_per_cm2": {"Al": 3.63, "Zr": 3.63}, "method": "Learned potentials made this structure. NEP89 quenched the two films, and PET-MAD relaxed them, and then, with every mass set to 25 u, melted the middle of the stack at 5000 K, held it at 3200 K for 4.5 ps, cooled it to 1400 K in 9 ps and then to 100 K, and relaxed it. r²SCAN at 500 eV (PAW, Γ point, dipole correction) then relaxed it for up to 12 steps, towards 0.12 eV/Å. Atoms tagged 0 stayed where the potentials put them, and those tagged 2 moved as one body. The undoped stacks' and crystalline oxides' values were calculated beforehand in the DFT code, with the same PAW files. A threshold shift is the vacuum step of a blank, which is the same stack with a layer of HfO₂, less this stack's.", "check_against_measurements": "This method missed its check: for six elements, differences between mean shifts were 0.32 V off, where 0.25 was allowed and predicting no change gives 0.44. That supports a large change's direction, and not its size. The other quantities are unchecked. Measured with Al alone, in other stacks: +40 mV for each 10¹⁴/cm² (Suarez-Segovia et al., IEEE Electron Device Letters), and +0.12 V for 0.56 nm of its oxide (Zheng et al., IEEE Transactions on Electron Devices, 2022). No measured shift was compared for Zr.", "limits": "There is no silicon channel, gate metal or fixed charge, and the layer was put at the interface by hand. The potentials have no explicit long-range electrostatics. PET-MAD's energies favour large dipoles more than r²SCAN's do, so it probably exaggerates differences between layers. The slab's free faces can set its gap. The melt's height is fixed by an assumed volume for each oxide, which the added thickness mostly repeats.", "note": "This is one small glass. Its step scatters from glass to glass by 0.6 to 1.2 V, depending on the layer, so only the mean of many is a prediction. A state's shares are as the DFT code divides it among the atoms, and another division would give other shares.", "zero_of_the_shifts": "The blank only adds HfO₂ to HfO₂, which should shift nothing, yet its vacuum step lies 0.26 ± 0.05 V from that of the stack with no layer, for an unknown cause. So the zero of these shifts is unsure by about that much, and those from the blank were mostly more negative than the measured ones.", "threshold_shift_of_all_cells_V": {"mean": 0.092, "standard_error": 0.076, "cells": 128, "mean_from_the_stack_with_no_layer": 0.357}, "r2SCAN": {"vacuum_step_hafnia_less_silica_eV": -2.83, "slab_gap_eV": 3.818, "highest_filled_state_shares": {"O": 0.96, "Si": 0.03, "Hf": 0.0, "Al": 0.0, "Zr": 0.01}, "lowest_empty_state_shares": {"O": 0.37, "Si": 0.0, "Hf": 0.44, "Al": 0.0, "Zr": 0.19}, "threshold_shift_V": 1.17, "largest_force_left_eV_per_angstrom": 0.117, "dopants": {"Al": {"effective_coordination_number": 4.39, "oxygen_bond_angstrom": 1.82, "share_of_its_oxygens_on_Si": 0.24, "share_of_its_oxygens_on_Hf": 0.76}, "Zr": {"effective_coordination_number": 4.78, "oxygen_bond_angstrom": 2.079, "share_of_its_oxygens_on_Si": 0.33, "share_of_its_oxygens_on_Hf": 0.71}}, "Si_O_Si_bridges": 41, "oxygens_on_one_Si": 14, "O_O_bonds": 0}, "structure_from_the_learned_potentials": {"cell_angstrom": [10.5, 10.5, 29.0], "elements": "O O O O O O Si O O O O Si O Si O O O O O O Si Si O O O Si O O Si Si O O Si O O O Si Si O O O Si O Si O Si O O O O O Si Si Si O O Si Si O Si O Si O Si O O O Si O O O Si O Hf Hf O O Hf O Hf Hf O O Hf O O Hf O O O O O Hf Hf Hf O O O O O O Hf O Hf O O O Hf O Hf O Hf Hf Hf O O Hf O O O O O O Hf O O O O O O O O Hf O O O Hf Hf O O Hf Hf O O Al Al O O O O O O O O O Zr Al Al O Zr O Zr O O Zr O", "tags": "0111001010010010101010111001010000101100101101000110011100100100110111011222112211222222211111112221222212221112211111212111122211211221212221111111111111111111111111", "positions_angstrom": [[5.513, 0.102, 5.669], [9.722, 0.608, 9.953], [2.862, 6.063, 12.384], [6.455, 7.347, 10.407], [1.048, 9.253, 6.433], [4.401, 6.578, 8.557], [4.346, 3.481, 9.783], [0.268, 1.223, 5.628], [7.296, 2.266, 11.409], [9.171, 1.807, 7.614], [7.974, 6.078, 5.5], [6.006, 1.372, 11.219], [6.774, 4.021, 6.478], [9.333, 6.546, 8.242], [0.371, 10.064, 13.811], [2.059, 8.61, 8.746], [1.611, 9.985, 11.014], [5.366, 3.629, 8.56], [9.074, 6.638, 9.852], [2.837, 3.448, 9.12], [5.116, 7.712, 9.53], [8.251, 4.642, 6.278], [4.518, 4.711, 10.847], [10.48, 8.536, 15.976], [9.501, 1.395, 12.708], [6.03, 10.327, 8.683], [4.247, 4.987, 6.515], [6.353, 0.162, 10.198], [10.263, 1.562, 8.767], [2.275, 8.665, 10.351], [8.074, 7.434, 7.687], [4.642, 2.486, 6.261], [9.298, 1.867, 5.994], [9.106, 3.44, 5.556], [1.28, 0.763, 15.723], [2.879, 0.58, 6.168], [0.967, 9.682, 15.263], [1.405, 6.07, 11.65], [4.71, 0.629, 8.142], [7.489, 8.835, 5.573], [6.959, 3.968, 13.33], [4.408, 0.924, 6.552], [0.306, 5.531, 12.658], [2.534, 2.676, 13.036], [7.22, 0.104, 7.63], [4.155, 5.119, 12.374], [5.75, 8.758, 8.446], [9.016, 5.047, 7.668], [2.831, 7.26, 6.612], [5.594, 0.674, 12.626], [4.187, 9.228, 13.835], [1.318, 0.357, 6.548], [1.547, 7.996, 7.339], [1.563, 3.539, 10.122], [1.95, 2.769, 11.518], [1.288, 7.567, 11.076], [7.268, 7.373, 6.254], [4.265, 6.544, 6.935], [9.006, 0.09, 15.89], [5.257, 3.793, 6.947], [1.049, 0.831, 8.085], [6.936, 5.622, 13.338], [5.643, 7.14, 6.293], [7.098, 10.354, 6.018], [4.705, 2.157, 10.645], [3.905, 8.338, 10.476], [0.276, 7.023, 7.622], [4.487, 0.325, 13.728], [5.35, 5.946, 13.094], [0.246, 2.952, 9.44], [8.124, 0.929, 5.356], [8.03, 7.322, 10.943], [1.015, 2.576, 18.736], [0.569, 1.97, 23.213], [0.57, 7.225, 23.212], [5.822, 3.123, 23.635], [2.508, 6.929, 18.586], [7.041, 0.504, 16.026], [9.324, 8.375, 23.636], [9.321, 9.81, 22.108], [9.647, 3.584, 18.203], [7.699, 1.844, 14.549], [2.315, 8.373, 23.638], [7.569, 7.226, 23.216], [7.569, 0.721, 21.627], [4.069, 0.721, 21.625], [2.32, 4.559, 22.115], [5.82, 8.374, 23.644], [9.32, 5.932, 23.585], [9.023, 2.047, 19.393], [5.096, 0.523, 15.251], [7.992, 7.645, 18.494], [4.35, 8.698, 15.727], [10.005, 1.535, 14.693], [0.76, 6.103, 19.506], [2.31, 4.854, 20.086], [7.573, 3.447, 21.82], [4.07, 5.972, 21.63], [0.573, 5.964, 21.632], [3.769, 6.729, 15.99], [0.571, 3.438, 21.822], [4.069, 7.223, 23.216], [5.817, 0.683, 23.582], [2.319, 9.808, 22.106], [0.438, 10.379, 17.95], [0.57, 8.688, 21.813], [2.322, 5.931, 23.586], [5.821, 4.564, 22.11], [5.5, 4.025, 15.952], [4.176, 0.484, 19.343], [2.686, 3.89, 16.1], [5.819, 9.811, 22.112], [9.324, 4.561, 22.114], [5.682, 3.244, 18.161], [0.503, 5.065, 17.874], [5.894, 4.582, 19.911], [0.392, 0.859, 19.601], [7.414, 5.806, 14.881], [2.318, 3.12, 23.643], [0.113, 7.615, 18.332], [4.07, 3.446, 21.826], [9.347, 5.046, 19.914], [10.167, 2.77, 16.456], [3.96, 5.929, 19.493], [4.302, 4.781, 17.962], [9.319, 0.68, 23.58], [4.071, 8.694, 21.827], [0.569, 0.714, 21.628], [9.294, 3.609, 14.146], [7.021, 2.269, 16.96], [7.569, 5.973, 21.632], [9.229, 10.076, 19.977], [6.233, 8.751, 18.355], [9.32, 3.122, 23.64], [5.818, 5.932, 23.584], [6.341, 8.887, 16.279], [7.57, 1.977, 23.209], [7.474, 5.898, 19.405], [7.569, 8.695, 21.825], [2.318, 0.678, 23.578], [4.069, 1.973, 23.211], [7.402, 3.842, 15.428], [2.321, 10.47, 19.956], [6.031, 1.753, 19.454], [4.052, 4.984, 16.207], [8.127, 2.616, 12.882], [3.822, 2.002, 18.01], [5.653, 7.059, 19.279], [3.157, 1.239, 13.467], [4.368, 9.566, 17.826], [5.83, 9.846, 20.016], [2.295, 8.847, 15.729], [8.755, 8.714, 11.403], [7.713, 4.536, 17.84], [7.879, 6.342, 12.253], [9.43, 9.192, 17.699], [7.668, 0.841, 19.714], [0.292, 4.593, 14.099], [7.554, 10.368, 18.074], [1.939, 2.372, 16.927], [1.367, 5.112, 10.348], [10.159, 10.178, 11.622], [0.757, 5.781, 15.315], [1.237, 2.988, 14.002], [1.367, 7.008, 16.622], [3.723, 3.783, 13.224]]}, "structure_after_r2SCAN": {"cell_angstrom": [10.5, 10.5, 29.0], "elements": "O O O O O O Si O O O O Si O Si O O O O O O Si Si O O O Si O O Si Si O O Si O O O Si Si O O O Si O Si O Si O O O O O Si Si Si O O Si Si O Si O Si O Si O O O Si O O O Si O Hf Hf O O Hf O Hf Hf O O Hf O O Hf O O O O O Hf Hf Hf O O O O O O Hf O Hf O O O Hf O Hf O Hf Hf Hf O O Hf O O O O O O Hf O O O O O O O O Hf O O O Hf Hf O O Hf Hf O O Al Al O O O O O O O O O Zr Al Al O Zr O Zr O O Zr O", "tags": "0111001010010010101010111001010000101100101101000110011100100100110111011222112211222222211111112221222212221112211111212111122211211221212221111111111111111111111111", "positions_angstrom": [[5.513, 0.102, 5.669], [9.706, 0.572, 9.913], [2.835, 6.089, 12.333], [6.44, 7.318, 10.397], [1.048, 9.253, 6.433], [4.401, 6.578, 8.557], [4.339, 3.48, 9.771], [0.268, 1.223, 5.628], [7.286, 2.309, 11.282], [9.171, 1.807, 7.614], [7.974, 6.078, 5.5], [6.002, 1.394, 11.161], [6.774, 4.021, 6.478], [9.333, 6.546, 8.242], [0.376, 10.027, 13.693], [2.059, 8.61, 8.746], [1.64, 10.029, 10.985], [5.366, 3.629, 8.56], [9.072, 6.618, 9.85], [2.837, 3.448, 9.12], [5.112, 7.713, 9.52], [8.251, 4.642, 6.278], [4.51, 4.702, 10.847], [10.493, 8.458, 15.804], [9.455, 1.335, 12.605], [6.03, 10.327, 8.683], [4.247, 4.987, 6.515], [6.339, 0.138, 10.204], [10.263, 1.562, 8.767], [2.291, 8.698, 10.338], [8.074, 7.434, 7.687], [4.642, 2.486, 6.261], [9.298, 1.867, 5.994], [9.106, 3.44, 5.556], [1.243, 0.714, 15.626], [2.879, 0.58, 6.168], [0.969, 9.638, 15.14], [1.386, 6.101, 11.577], [4.71, 0.629, 8.142], [7.489, 8.835, 5.573], [6.907, 3.927, 13.266], [4.408, 0.924, 6.552], [0.282, 5.514, 12.551], [2.52, 2.698, 12.997], [7.22, 0.104, 7.63], [4.123, 5.139, 12.35], [5.75, 8.758, 8.446], [9.016, 5.047, 7.668], [2.831, 7.26, 6.612], [5.634, 0.733, 12.604], [4.171, 9.234, 13.676], [1.318, 0.357, 6.548], [1.547, 7.996, 7.339], [1.549, 3.58, 10.081], [1.936, 2.849, 11.498], [1.266, 7.624, 11.07], [7.268, 7.373, 6.254], [4.265, 6.544, 6.935], [8.972, -0.025, 15.737], [5.257, 3.793, 6.947], [1.049, 0.831, 8.085], [6.91, 5.578, 13.296], [5.643, 7.14, 6.293], [7.098, 10.354, 6.018], [4.671, 2.147, 10.631], [3.909, 8.344, 10.475], [0.276, 7.023, 7.622], [4.477, 0.336, 13.631], [5.322, 5.943, 13.096], [0.227, 2.954, 9.452], [8.124, 0.929, 5.356], [8.012, 7.29, 10.923], [0.952, 2.472, 18.564], [0.53, 1.903, 23.048], [0.531, 7.158, 23.046], [5.783, 3.056, 23.469], [2.48, 6.867, 18.441], [7.03, 0.441, 15.894], [9.284, 8.308, 23.47], [9.282, 9.743, 21.942], [9.599, 3.498, 18.07], [7.686, 1.792, 14.443], [2.276, 8.306, 23.472], [7.53, 7.16, 23.051], [7.53, 0.654, 21.461], [4.03, 0.654, 21.459], [2.281, 4.492, 21.949], [5.781, 8.308, 23.478], [9.281, 5.866, 23.419], [8.98, 1.954, 19.255], [5.06, 0.472, 15.168], [7.954, 7.553, 18.33], [4.342, 8.64, 15.542], [9.964, 1.47, 14.558], [0.725, 6.02, 19.331], [2.279, 4.776, 19.921], [7.534, 3.38, 21.654], [4.031, 5.905, 21.464], [0.534, 5.897, 21.466], [3.727, 6.661, 15.84], [0.532, 3.371, 21.657], [4.03, 7.156, 23.05], [5.778, 0.616, 23.416], [2.28, 9.741, 21.941], [0.38, 10.261, 17.795], [0.531, 8.621, 21.648], [2.283, 5.864, 23.42], [5.782, 4.497, 21.945], [5.491, 3.926, 15.838], [4.136, 0.393, 19.164], [2.656, 3.861, 15.982], [5.78, 9.744, 21.946], [9.284, 4.494, 21.948], [5.64, 3.168, 18.003], [0.471, 4.959, 17.731], [5.86, 4.502, 19.756], [0.334, 0.755, 19.426], [7.405, 5.739, 14.839], [2.279, 3.053, 23.477], [0.082, 7.514, 18.144], [4.031, 3.379, 21.66], [9.307, 4.965, 19.767], [10.021, 2.73, 16.299], [3.924, 5.854, 19.322], [4.281, 4.719, 17.795], [9.28, 0.613, 23.414], [4.032, 8.628, 21.661], [0.53, 0.647, 21.462], [9.264, 3.562, 13.968], [7.009, 2.188, 16.85], [7.53, 5.906, 21.466], [9.179, 9.986, 19.827], [6.198, 8.663, 18.184], [9.281, 3.056, 23.474], [5.779, 5.866, 23.419], [6.319, 8.803, 16.118], [7.531, 1.91, 23.044], [7.435, 5.82, 19.242], [7.53, 8.628, 21.66], [2.279, 0.611, 23.413], [4.03, 1.906, 23.045], [7.418, 3.768, 15.344], [2.282, 10.386, 19.791], [5.986, 1.661, 19.289], [4.048, 4.914, 16.03], [8.104, 2.598, 12.768], [3.767, 1.931, 17.857], [5.619, 6.977, 19.115], [3.155, 1.259, 13.39], [4.344, 9.499, 17.658], [5.79, 9.756, 19.854], [2.302, 8.814, 15.598], [8.722, 8.682, 11.396], [7.682, 4.471, 17.69], [7.858, 6.293, 12.222], [9.39, 9.066, 17.502], [7.621, 0.755, 19.548], [0.246, 4.547, 13.965], [7.513, 10.281, 17.924], [1.93, 2.332, 16.784], [1.374, 5.166, 10.259], [10.16, 10.117, 11.549], [0.722, 5.718, 15.187], [1.204, 2.943, 13.959], [1.385, 6.945, 16.455], [3.678, 3.828, 13.241]]}, "run_times": ["melt and quench of 2 cells with the learned potential PET-MAD, 64 runs (166 atoms): 2,160 to 4,729 s each on 4 vCPUs (Intel Xeon).", "r²SCAN relaxation, 128 runs (166 atoms): 83 to 837 s each on 16 vCPUs (AMD EPYC, Intel Xeon).", "HSE06 single point, 4 runs (166 atoms): 379 to 714 s each on 16 vCPUs (AMD EPYC, Intel Xeon)."]}